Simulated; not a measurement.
{"formula": "Co3Ni4Pd", "space_group": "C2/m", "property": "magnetic moments under pressure", "method": {"name": "r²SCAN, from cells of slightly less and more volume with the shape and atoms relaxed, at 0 K", "program": "dft", "known_error": "In our tests of r²SCAN on three strongly magnetic metals, the net moment's fall with pressure was within 12% of the measured one in two of them, but three times too small in YFe₂, and in 29 crystals whose d ln m/d ln V was 1 or more, another meta-GGA found no magnetic order in half, and typically differed by a factor of two in the rest."}, "notes": ["The remaining notes are on the crystal's structure and ground state.", "r²SCAN puts the magnetic metals Cr, Fe and Co too low in energy beside many of their compounds, so one that has been made can seem unstable, most of all where that element is among its competing phases.", "r²SCAN can give a metal moments that are too large, or that the real one lacks, and can choose the wrong order."], "structure": {"cell": {"a": 8.023, "b": 3.58, "c": 6.926, "beta": 115.36}, "sites": [["Co", "2a", 0, 0, 0], ["Co", "4i", 0.497, 0, 0.7635], ["Ni", "4i", 0.2481, 0, 0.3646], ["Ni", "4i", 0.2514, 0, 0.8822], ["Pd", "2c", 0, 0, 0.5]], "relaxed_in": "r²SCAN", "starting_structure": "a calculated one from the Alexandria database"}, "values": {"log_moment_slope_with_log_volume": 0.44, "hydrostatic_bulk_modulus_GPa": 204}, "ground_state": {"method": "r²SCAN", "program": "dft", "energy_above_hull_meV_per_atom": 47, "magnetic_order": "ferromagnetic"}, "notes_on_the_results": {"notes": ["With 2% less and more volume (steps of 0.02 in ln V), and the shape and atoms relaxed, in the same magnetic order, the pressure changes by +4.26 and −3.89 GPa, which is a bulk modulus of 204 GPa. Each 1% of volume changes a by 0.31%, b by 0.50% and c by 0.14%, and the angles too.", "The integral of the spin density's size, which is 1.33 μB per atom, changes by −0.89% when squeezed and by +0.87% when stretched, so d ln m/d ln V is 0.44. The net moment changes by −0.070 and +0.068 μB per formula unit."]}, "run_times": {"this_property": ["r²SCAN relaxation in a fixed cell, 9 runs (8 atoms, 960 k-points, spin-polarised): from 14 s (1 step) to 83 s (4 steps) on 16 vCPUs, summing to 5.8 min."]}}